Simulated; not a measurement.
{"formula": "Fe3Rh4Zn", "space_group": "Pmmm", "property": "relaxed structure and formation energy", "method": {"name": "r²SCAN", "program": "dft", "known_error": "On magnetic metals in our tests, it missed measured formation enthalpies by 0.08 eV per atom and volumes by 2% on average. Its competing phases and elements may have used any of our builds. Put on one zero, their energies agreed within 0.13 meV per atom in nine of ten, but about one magnetic run in fifty ended in another state."}, "notes": ["A learned potential took the relaxation's first steps, and DFT finished it. No distortion of lower symmetry was looked for, except any that an order of spins or orbitals brings, so the crystal may be unstable against one.", "The hull is built from a list of measured and predicted phases of these elements, in the same method. Most of those were relaxed by a learned potential and then loosely by DFT, which in a few left the potential's cell as it was.", "In our tests the cohesive energies of 22 transition metals missed by 0.4 eV per atom on average, and a compound carries its elements' errors in proportion.", "The states at the Fermi level are averaged over about 0.1 eV.", "A label such as Fe1 counts that element's sites, in the structure's order.", "The formation energy is relative to ferromagnetic bcc Fe, fcc Rh and hcp Zn.", "r²SCAN puts the magnetic metals Cr, Fe and Co too low in energy beside many of their compounds, so one that has been made can seem unstable, most of all where that element is among its competing phases. In our tests, the formation energies of CoSb, Co₂P, Zr₂Co, HfCo₂, FeGe, FeSi and Cr₃Si lay about 0.1 to 0.2 eV per atom above measured ones, but those of Pt's alloys with Cr or Fe (CrPt₃, FePt, FePt₃ and Fe₃Pt) lay about as far below.", "The calculation leaves out spin–orbit coupling, which is strong on Rh, and can change or remove the moments, and with them the order and any gap.", "r²SCAN can give a metal moments that are too large, or that the real one lacks, and can choose the wrong order."], "structure": {"cell": {"a": 2.994, "b": 4.237, "c": 8.444}, "sites": [["Fe", "1a", 0, 0, 0], ["Fe", "2r", 0, 0.5, 0.2536], ["Rh", "1f", 0.5, 0.5, 0], ["Rh", "1h", 0.5, 0.5, 0.5], ["Rh", "2s", 0.5, 0, 0.2441], ["Zn", "1c", 0, 0, 0.5]], "relaxed_in": "r²SCAN", "before_relaxation": {"source": "a calculated one from the Alexandria database", "space_group": "Pmmm", "cell": {"a": 3.008, "b": 4.267, "c": 8.528}, "sites": [["Fe", "1a", 0, 0, 0], ["Fe", "2r", 0, 0.5, 0.2517], ["Rh", "1f", 0.5, 0.5, 0], ["Rh", "1h", 0.5, 0.5, 0.5], ["Rh", "2s", 0.5, 0, 0.2448], ["Zn", "1c", 0, 0, 0.5]]}}, "values": {"formation_energy_eV_per_atom": -0.322, "energy_above_hull_meV_per_atom": 17, "cohesive_energy_eV_per_atom": 4.98, "band_gap_eV": 0.0, "states_at_fermi_level_per_eV_per_atom": 0.3, "unenhanced_sommerfeld_coefficient_mJ_per_K2_per_mol_of_atoms": 0.7, "density_g_per_cm3": 9.99, "volume_Å3_per_atom": 13.39, "magnetic_order": "ferromagnetic", "kind_of_order_is_decided_in_this_method": true, "net_moment_μB_per_formula_unit": 13.66, "dimensions_of_bonding": 3, "is_polar": false, "nearest_neighbours_Å": {"Fe–Rh": 2.55, "Rh–Zn": 2.59}, "neighbours": {"Fe1": "8 Rh (4 at 2.55 and 4 at 2.59 Å) and 6 Fe (2 at 2.99 and 4 at 3.01 Å)", "Fe2": "8 Rh (2 at 2.56, 4 at 2.60 and 2 at 2.61 Å), 2 Zn at 2.97 Å and 4 Fe (2 at 2.99 and 2 at 3.01 Å)", "Rh1": "8 Fe (4 at 2.59 and 4 at 2.61 Å) and 6 Rh (4 at 2.96 and 2 at 2.99 Å)", "Rh2": "4 Fe at 2.56 Å, 4 Zn at 2.59 Å and 6 Rh (2 at 2.99 and 4 at 3.03 Å)", "Rh3": "6 Fe (2 at 2.55 and 4 at 2.60 Å), 2 Zn at 2.63 Å and 6 Rh (2 at 2.96, 2 at 2.99 and 2 at 3.03 Å)", "Zn": "8 Rh (4 at 2.59 and 4 at 2.63 Å), 4 Fe at 2.97 Å and 2 Zn at 2.99 Å"}, "lowest_mixture_of_other_formulas": [{"formula": "Fe5Rh6Zn", "space_group": "Immm", "share_of_atoms": 0.75, "formation_energy_eV_per_atom": -0.302, "structure_is_from": "Alexandria"}, {"formula": "FeRh2Zn", "space_group": "Fm-3m", "share_of_atoms": 0.25, "formation_energy_eV_per_atom": -0.398, "structure_is_from": "the Materials Project"}], "energy_above_that_mixture_meV_per_atom": 4}, "notes_on_the_results": {"notes": ["The crystal lies 17 meV per atom above another structure of this formula, one built by analogy with a form of Sc₃Rh₄Zn, in space group R-3m. That structure has a formation energy of −0.339 eV per atom and 13.4 Å³ per atom, and is listed with 8 atoms in its primitive cell. On its own mesh of k-points, that structure's gap is zero in r²SCAN."]}, "run_times": {"relaxation_and_ground_state": ["The learned potential PET-OMat, first guess at the structure, which DFT may not use (8 atoms): 10 s on 4 vCPUs (Intel Xeon).", "r²SCAN single point, 9 runs (8 atoms): from 8 s (80 k-points, spin-polarised) to 25 s (480 k-points, spin-polarised, light settings) on 4 vCPUs (AMD EPYC), summing to 2.5 min.", "r²SCAN single point, 16 runs (spin-polarised): from 7 s (16 atoms, 224 k-points, light settings) to 42 s (16 atoms, 384 k-points) on 16 vCPUs, summing to 4.8 min.", "r²SCAN relaxation, 4 runs (spin-polarised): from 16 s (8 atoms, 378 k-points, 4 steps) to 44 s (16 atoms, 216 k-points, 6 steps) on 16 vCPUs (AMD EPYC), summing to 2.0 min.", "r²SCAN single point with band energies (8 atoms, 840 k-points, bands at 366 k-points, spin-polarised): 27 s on 16 vCPUs (AMD EPYC).", "Together these used 2.1 vCPU-hours."]}}